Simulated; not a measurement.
{"formula": "BiI3", "space_group": "P-31m", "property": "point defect", "of": {"defect": "F on I's site"}, "method": {"name": "HSE06 supercell at one k-point, with the atoms held where r²SCAN+rVV10 left them after a search in PBEsol, and corrected for its size", "program": "VASP 6.6.1, with our DFT code for the band gap and the permittivities, and pydefect 0.10.1 for the correction"}, "notes": ["Charges from +2 to −2 were calculated, in a supercell of 48 atoms whose images lie 13.0 Å apart. There, at one mean-value k-point, away from Γ, VASP relaxed 17 defect structures with PBEsol, and then, with r²SCAN+rVV10, the best at each charge that the defect held. A relaxation stops, often at its first step in the second functional, once it is predicted to gain under 4 meV more in the first or 8 meV in the second, and that gain is counted. One that runs out of steps may have up to 50 meV left. The size correction (after Kumagai and Oba) uses a static permittivity of 6.0 to 17.3 by axis.", "An electron that might trap itself beside it wasn't sought.", "The remaining notes are on the crystal's structure and ground state.", "Without spin–orbit coupling, the gap in r²SCAN+rVV10 of a compound of Pb, Bi or Po can be far wider than the real one, as it is in PbTe and Bi₂Te₃.", "With spin–orbit coupling a gap in r²SCAN+rVV10 is usually too narrow, so it needn't be nearer the real one than the gap without."], "caution": "Some of these results are doubtful; see the notes after them.", "values": {"stable_charges": null, "transition_levels": null}, "structure": {"cell": {"a": 7.532, "c": 7.001}, "sites": [["Bi", "2c", "1/3", "2/3", 0], ["I", "6k", 0.3336, 0, 0.2572]], "relaxed_in": "r²SCAN+rVV10", "starting_structure": "a calculated one from the Materials Project"}, "ground_state": {"method": "r²SCAN+rVV10", "program": "our DFT code", "energy_above_hull_meV_per_atom": 0, "magnetic_order": "none"}, "notes_on_the_results": {"notes": ["VASP then ran HSE06 on four of the defect's structures and on the perfect cell, with the atoms held. Those are the states that were stable in r²SCAN or might become so, and the hybrid hasn't tested any other charge. The valence-band top is the perfect cell's highest level, moved by r²SCAN's step from its k-point to the true top, and the gap of 2.9 eV is HSE06's by our DFT code. These values leave out spin–orbit coupling, which narrows the ground state's gap by 1.29 eV.", "Its levels in HSE06 aren't settled, since the study in r²SCAN, with self-interaction taken out, traps a hole on it, and the hybrid binds it less than that study does, and by under 0.6 eV if at all, on a structure from that study.", "Counting from the valence-band top, the study from r²SCAN+rVV10's energies, in the same gap, has (+1/0) at 0.41 eV; (0/−2) at 2.46 eV. That study's energy at a charge of +1 isn't plain r²SCAN's, whose self-interaction tends to spread a carrier. The trapped hole's energy is taken from its orbital, as calculated in the same structure without that carrier. Not all of that study's levels are settled.", "These further numbers aren't settled. By HSE06's own states, at +1, 0, −1 and −2, (+1/0) lies 0.16 eV above the valence-band top, and (0/−2) lies 0.38 eV below the conduction-band bottom."], "on_the_method": {"known_error": "This sort of defect wasn't checked systematically, but donors' levels deeper than 0.1 eV were 0.3 eV from measured ones on average, and anion vacancies' 0.5 eV."}}, "run_times": {"this_property": ["Our DFT code, r²SCAN single point, 2 runs (8 atoms): 8 s (36 k-points) and 12 s (150 k-points) on 4 vCPUs (AMD EPYC).", "Our DFT code, r²SCAN single point with band energies, 3 runs (8 atoms, 36 k-points): from 8 s (bands at 3 k-points) to 15 s (bands at 38 k-points) on 4 vCPUs (AMD EPYC), summing to 34 s.", "Our DFT code, HSE06 single point (8 atoms, 36 k-points): 43 s on 16 vCPUs (AMD EPYC).", "Our DFT code, r²SCAN single point with band energies (8 atoms, 4×4×4 k-mesh, bands at 4 k-points): 11 s on 4 vCPUs (AMD EPYC).", "Our DFT code, r²SCAN DFPT Γ-point phonons, permittivity and Born charges with their ground state (8 atoms, 4×4×4 k-mesh, further k-points of its own for the field's response): 37 s on 16 vCPUs (AMD EPYC).", "pydefect, finite-size charge corrections, 22 runs: 2 to 3 s each on 4 vCPUs, summing to 52 s.", "Its runs, timed or not, include those on the perfect crystal, and the semilocal search for the defect's structures."]}}